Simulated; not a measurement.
{"formula": "Rb2NpTaS6", "space_group": "R-3m", "property": "magnetic ground state among collinear orders", "method": {"name": "r²SCAN+rVV10", "program": "dft", "known_error": "On compounds of Ce, Yb and the actinides in our tests, it told rightly whether a magnet has a net moment or is an antiferromagnet in 29 of 41, and gave moments to 30 of 43 that have no magnetic order."}, "notes": ["The moments are spins alone, and a site's is that within a sphere whose radius is about 0.4 of its atom's shortest bond.", "A label such as S1 counts that element's sites, in the structure's order.", "The values with spin–orbit coupling rest on a further run, with no atom moved and the spins started along c. All the others leave it out. A small change in an actinide's spin doesn't show that the coupling matters little.", "A partly filled 5f shell has several states in r²SCAN, and a calculation can end in one that is up to 0.1 eV per atom above the lowest, with another gap and another ranking of the magnetic orders.", "The moments on neptunium are the spins alone, without the orbital moment, which opposes the spin and is usually as large or larger. The real moments on neptunium, and their order, may be quite different, or they may vanish.", "r²SCAN puts the filled 5f levels of neptunium too high and the empty ones too low, so the real gap may be much wider than r²SCAN's.", "The ground state's band edges weren't searched for again with spin–orbit coupling, so its gap with that may be too wide. The ground state's two gaps alone don't show whether spin–orbit coupling has inverted the bands."], "caution": "Some of these results are doubtful; see the notes after them.", "values": {"magnetic_order": "antiferromagnetic", "kind_of_order_is_decided_in_this_method": true, "net_moment_μB_per_formula_unit": 0.0, "site_moments_μB": {"Np": [2.16, -2.16], "S1": [0.09, -0.09], "S2": [0.05, -0.05]}, "with_spin_orbit": {"sizes_of_spin_moments_μB": {"Np": 1.98}}, "without_it_on_the_same_k_points": {"sizes_of_spin_moments_μB": {"Np": 2.16}}, "list_of_orders": [{"order": "the ground state's order (spins opposed in all of the Np–Np pairs at 6.40 Å and 2/3 at 6.98 Å)", "energy_meV_per_magnetic_atom": -6.0}, {"order": "spins opposed in all of the Np–Np pairs at 6.40 Å and 1/3 at 6.98 Å", "energy_meV_per_magnetic_atom": -5.7}, {"order": "spins opposed in all of the Np–Np pairs at 6.40 Å and none at 6.98 Å", "energy_meV_per_magnetic_atom": -3.4}, {"order": "parallel spins", "energy_meV_per_magnetic_atom": 0}]}, "structure": {"cell": {"a": 7.127, "c": 36.094}, "sites": [["Rb", "6c", 0, 0, 0.1267], ["Rb", "6c", 0, 0, 0.2895], ["Np", "6c", 0, 0, 0.4116], ["Ta", "3a", 0, 0, 0], ["Ta", "3b", 0, 0, 0.5], ["S", "18h", 0.1584, 0.8416, 0.4591], ["S", "18h", 0.1597, 0.8403, 0.0391]], "relaxed_in": "r²SCAN+rVV10", "starting_structure": "a calculated one from the Alexandria database"}, "ground_state": {"method": "r²SCAN+rVV10", "program": "dft", "energy_above_hull_meV_per_atom": 117}, "notes_on_the_results": {"notes": ["By their coarse meshes of k-points, the list's energies can be several meV off.", "Spins are opposed in all of the Np–Np pairs at 6.38 Å and in 2/3 at 6.99 Å. The spins form (101) layers 1.1 to 5.0 Å apart, two up and two down. With its spins parallel, the net moment is 2.00 μB per formula unit, which counts the spin outside the spheres too.", "This is the lowest state found from 11 collinear starts. The list's distances and energies, per Np, are from rougher runs with fewer k-points, on the structure relaxed from parallel spins. With the two compared states relaxed and with the full k-points, this state lies 9.0 meV per Np below parallel spins. The list leaves out further states, from +3.4 up."]}}